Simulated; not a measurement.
{"material": "amorphous Ge₃₃Ti₂₇Si₂₄Ta₁₆ oxide", "nominal_atomic_percent": {"Ge": 10.71, "O": 67.53, "Si": 7.79, "Ta": 5.19, "Ti": 8.77}, "how_its_cells_were_made": "The learned potential PET-MAD-S 1.6 cooled 6 melts of about 100 atoms (starting temperature 3200 to 4400 K) at 71 to 96 K/ps, with its pressure corrected to DFT's, to 45% of their starting temperature, and then to 300 K in a few ps. VASP, in r²SCAN+rVV10 without spin, then relaxed each glass's atoms and volume at 0 K. Springs kept the hot anions from pairing. So fast a quench leaves more disorder than a real glass has, and the composition may really crystallise or unmix.", "cell": "Number 3 of 6. One cell's values scatter about the glass's.", "atoms_in_the_cell": {"Ge": 11, "O": 67, "Si": 7, "Ta": 6, "Ti": 8}, "structure": {"method": "A learned potential's quench, last relaxed in r²SCAN+rVV10 by our DFT code.", "cubic_cell_side_angstrom": 11.451, "positions_angstrom": {"Ge": [[7.3, 2.19, 0.19], [10.44, 10.46, 4.55], [10.8, 11.18, 9.58], [10.81, 4.71, 5.24], [4.42, 8.58, 0.97], [6.37, 5.03, 5.8], [8.31, 10.58, 2.15], [6.73, 8.7, 10.29], [9.74, 9.04, 11.43], [2.41, 4.6, 5.68], [1.82, 5.98, 8.49]], "O": [[4.32, 4.43, 2.0], [0.95, 3.17, 11.3], [4.01, 8.49, 7.43], [1.46, 10.66, 2.29], [9.15, 5.28, 0.26], [3.56, 3.32, 6.0], [9.11, 6.28, 2.86], [7.1, 0.73, 8.05], [9.63, 10.07, 6.08], [8.91, 2.03, 0.91], [2.7, 10.66, 9.0], [7.75, 8.93, 2.41], [5.85, 2.29, 1.13], [3.03, 11.21, 4.45], [7.77, 9.97, 9.63], [6.18, 9.98, 4.31], [9.9, 4.75, 6.72], [6.73, 6.31, 1.18], [7.02, 0.78, 10.66], [2.73, 1.62, 1.83], [8.37, 7.98, 11.02], [2.58, 5.31, 4.1], [8.18, 8.27, 4.83], [4.76, 1.6, 3.71], [7.26, 4.43, 2.81], [5.29, 4.96, 4.45], [11.0, 8.96, 3.82], [2.52, 5.85, 6.88], [6.95, 0.23, 2.29], [7.12, 9.2, 6.94], [9.19, 11.12, 3.52], [3.57, 3.11, 11.07], [4.22, 9.77, 2.24], [0.8, 3.89, 5.75], [7.47, 1.33, 5.02], [3.34, 8.86, 11.13], [0.09, 6.2, 8.48], [0.89, 6.75, 2.22], [6.59, 7.28, 9.23], [4.07, 7.0, 1.81], [11.36, 1.95, 2.09], [9.78, 3.98, 3.99], [2.51, 0.87, 6.92], [2.17, 4.47, 9.3], [7.38, 3.61, 10.61], [5.2, 0.84, 6.04], [5.28, 9.31, 9.3], [2.09, 1.82, 9.32], [8.74, 5.37, 9.13], [11.32, 0.63, 11.0], [9.99, 3.29, 10.29], [2.44, 7.39, 9.24], [6.05, 8.85, 0.44], [9.26, 7.67, 7.2], [9.19, 10.57, 0.66], [10.16, 7.93, 1.26], [11.11, 6.33, 4.64], [0.39, 0.06, 8.25], [9.32, 0.51, 9.21], [6.02, 7.33, 3.6], [10.77, 9.49, 10.1], [5.93, 6.4, 6.76], [7.93, 5.45, 5.12], [6.49, 3.53, 6.7], [2.01, 2.18, 4.27], [2.51, 8.18, 3.9], [0.21, 0.21, 4.49]], "Si": [[6.95, 8.61, 3.82], [8.51, 4.96, 3.69], [1.96, 0.5, 8.39], [8.59, 8.82, 6.3], [2.18, 3.16, 10.23], [8.79, 4.38, 10.39], [7.75, 0.12, 9.4]], "Ta": [[10.77, 2.24, 0.26], [6.16, 0.44, 4.0], [1.27, 1.02, 2.96], [3.39, 1.5, 5.38], [5.78, 8.05, 7.66], [5.65, 5.59, 2.65]], "Ti": [[4.1, 2.73, 1.29], [10.84, 7.32, 3.11], [2.52, 6.68, 2.96], [6.67, 1.73, 6.62], [2.75, 9.89, 3.29], [9.86, 6.08, 7.9], [8.46, 6.7, 1.06], [3.39, 8.99, 9.26]]}}, "density": {"method": "The volume that VASP's r²SCAN+rVV10 gave after the learned potential's quench.", "known_error": "It was 4% from the measured density (root mean square) in 45 oxide glasses and dense films.", "g_per_cm3": 3.91}, "thermal_conductivity": {"method": "Calculated by the harmonic theory of Allen and Feldman, in r²SCAN+rVV10 without spin, by our plane-wave PAW DFT code. That relaxed the cell's atoms again at its volume, to 0.003 eV/Å, and found its force constants by perturbation theory, at 500 eV and Γ. They were interpolated to 4×4×4 wavevectors, with the long-ranged forces of the Born charges. A mode's diffusivity sums its couplings to the others by the heat flux, and we gave that sum's delta function a Gaussian's standard deviation of 1.2 meV, which is four spacings of the lower half of the modes. The modes have Bose–Einstein statistics, and the structure is frozen at every temperature. Anharmonicity, the long free paths of sound waves, any electrons' heat and a film's interfaces are left out.", "known_error": "It usually reads low, and it failed its check on films. For about 55 bulk oxide glasses at room temperature, it gave a median 0.8 of the measured value, and 0.65 to 1.1 for eight in ten. About a quarter of those were measured as diffusivities, which we multiplied by our own heat capacities. For 19 oxide and nitride films the median was 0.8 too, but that range was 0.5 to 1.6, and it predicted the changes between one laboratory's films no better than assuming none. In–Zn and In–Ga–Zn oxides read 0.45 to 0.75, and no oxide of Hf or Zr could be checked. Other temperatures are nearly unchecked, and the cold values can be much lower still, as Si₃N₄'s was at 100 K.", "at_300_k_w_per_m_k": 0.608, "along_x_y_and_z_at_300_k_w_per_m_k": [0.58, 0.635, 0.61], "by_temperature_w_per_m_k": {"100 K": 0.353, "150 K": 0.454, "200 K": 0.521, "250 K": 0.57, "300 K": 0.608, "400 K": 0.661, "500 K": 0.695, "600 K": 0.716}}, "dielectric_response": {"method": "Perturbation theory in r²SCAN+rVV10 by our DFT code, on a shifted 2×2×2 mesh, with the ions' part from the harmonic modes at Γ. One soft mode can dominate that part in a cell.", "known_error": "These weren't themselves checked against measurements. In 356 oxide cells both constants were a median 2% above those of a method in VASP, whose static constant erred by about 25% against measured oxides. That one was 1.6 to 1.8 times too high for five of nine films with much La or Zr, and only 0.4 to 0.6 of the four highest measured constants, those of Nb₂O₅, SrTa₂O₆, LaLuO₃ and a bismuth borate.", "electronic_dielectric_constant": 3.08, "static_dielectric_constant": 7.65, "mean_born_charges_e": {"Ge": 3.63, "O": -1.96, "Si": 3.74, "Ta": 5.36, "Ti": 4.16}}, "run_times": ["r²SCAN+rVV10 relaxation, perturbation theory with a field and Allen–Feldman sums in our DFT code (99 atoms): 763 s on 16 vCPUs (AMD EPYC)."]}